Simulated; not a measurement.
{"formula": "LiCu3MnS4", "space_group": "P-43m", "property": "relaxed structure and formation energy", "method": {"name": "r²SCAN", "program": "dft", "known_error": "On magnetic metals in our tests, it missed measured formation enthalpies by 0.08 eV per atom and volumes by 2% on average. Its competing phases and elements may have used any of our builds. Put on one zero, their energies agreed within 0.13 meV per atom in nine of ten, but about one magnetic run in fifty ended in another state."}, "notes": ["A learned potential took the relaxation's first steps, and DFT finished it. No distortion of lower symmetry was looked for, except any that an order of spins or orbitals brings, so the crystal may be unstable against one.", "The hull is built from a list of measured and predicted phases of these elements, in the same method. Most of those were relaxed by a learned potential and then loosely by DFT, which in a few left the potential's cell as it was.", "In our tests the cohesive energies of 22 transition metals missed by 0.4 eV per atom on average, and a compound carries its elements' errors in proportion.", "The states at the Fermi level are averaged over about 0.1 eV.", "The formation energy is relative to bcc Li, fcc Cu, antiferromagnetic δ-Mn (lower in r²SCAN than its usual form) and orthorhombic S₈.", "Our list of phases has no other structure of this formula, so none was compared.", "r²SCAN can give a metal moments that are too large, or that the real one lacks, and can choose the wrong order."], "caution": "Some of these results are doubtful; see the notes after them.", "structure": {"cell": {"a": 5.429}, "sites": [["Li", "1a", 0, 0, 0], ["Cu", "3c", 0, 0.5, 0.5], ["Mn", "1b", 0.5, 0.5, 0.5], ["S", "4e", 0.2591, 0.2591, 0.2591]], "relaxed_in": "r²SCAN", "before_relaxation": {"source": "a calculated one from the Open Quantum Materials Database", "space_group": "P-43m", "cell": {"a": 5.428}, "sites": [["Li", "1a", 0, 0, 0], ["Cu", "3c", 0, 0.5, 0.5], ["Mn", "1b", 0.5, 0.5, 0.5], ["S", "4e", 0.2607, 0.2607, 0.2607]]}}, "values": {"formation_energy_eV_per_atom": -0.64, "energy_above_hull_meV_per_atom": 33, "cohesive_energy_eV_per_atom": 3.79, "band_gap_eV": 0.0, "states_at_fermi_level_per_eV_per_atom": 0.43, "unenhanced_sommerfeld_coefficient_mJ_per_K2_per_mol_of_atoms": 1.01, "density_g_per_cm3": 3.95, "volume_Å3_per_atom": 17.78, "magnetic_order": "ferromagnetic", "kind_of_order_is_decided_in_this_method": true, "net_moment_μB_per_formula_unit": 3.0, "dimensions_of_bonding": 3, "is_polar": false, "nearest_neighbours_Å": {"Mn–S": 2.26, "Cu–S": 2.32, "Li–S": 2.44}, "neighbours": {"Li": "4 S at 2.44 Å [LiS₄ tetrahedron]", "Cu": "4 S at 2.32 Å and 2 Mn at 2.71 Å [CuS₄ tetrahedron, angles 105 to 112°]", "Mn": "4 S at 2.26 Å and 6 Cu at 2.71 Å [MnS₄ tetrahedron]", "S": "1 Mn at 2.26 Å, 3 Cu at 2.32 Å and 1 Li at 2.44 Å"}, "shortest_distances_of_other_pairs_Å": {"Li–Cu": 3.84, "Cu–Cu": 3.84}, "lowest_mixture_of_other_formulas": [{"formula": "Cu3S2", "space_group": "P-42_1m", "share_of_atoms": 0.486, "formation_energy_eV_per_atom": -0.267, "structure_is_by_analogy": true}, {"formula": "CuMn2S4", "space_group": "Fd-3m", "share_of_atoms": 0.292, "formation_energy_eV_per_atom": -0.788, "structure_is_by_analogy": true}, {"formula": "Li2S", "space_group": "Fm-3m", "share_of_atoms": 0.167, "formation_energy_eV_per_atom": -1.511, "structure_is_from": "the Materials Project"}, {"formula": "MnS", "space_group": "F-43m", "share_of_atoms": 0.056, "formation_energy_eV_per_atom": -1.12, "structure_is_from": "the Materials Project"}], "energy_above_that_mixture_meV_per_atom": 33}, "notes_on_the_results": {"notes": ["Through its 4 S, Li shares corners with 12 Cu and 4 Mn. Through its 4 S, Cu shares edges with 2 Mn, and corners with 4 Li and 8 Cu (Cu–S–Cu 111°). Through its 4 S, Mn shares edges with 6 Cu, and corners with 4 Li.", "The MnS in the mixture lies 45 meV per atom below its usual form, which is in space group Fm-3m (COD 9008675).", "The Mn ions lie on a symmetry axis and, by a rough count from the net moment, may have their d level partly filled. Uniform strains that split it led to no clearly lower state, but no run started from a Jahn–Teller distortion that alternates from ion to ion. So r²SCAN could have missed a gap that needs such a distortion, or an order of the orbitals or charges."]}, "run_times": {"relaxation_and_ground_state": ["The learned potential PET-OMat, first guess at the structure, which DFT may not use (9 atoms): 7 s on 4 vCPUs (AMD EPYC).", "r²SCAN single point, 14 runs (spin-polarised): from 5 s (9 atoms, 108 k-points, light settings) to 40 s (9 atoms, 9×9×9 k-mesh) on 4 vCPUs, summing to 3.8 min.", "r²SCAN single point, 4 runs (spin-polarised): from 16 s (18 atoms, 216 k-points, light settings) to 61 s (36 atoms, 128 k-points, light settings) on 16 vCPUs (Intel Xeon), summing to 2.0 min.", "r²SCAN relaxation, 2 runs (spin-polarised): 12 s (18 atoms, 5×5×5 k-mesh, 4 steps) and 13 s (9 atoms, 256 k-points, 5 steps) on 16 vCPUs (Intel Xeon).", "r²SCAN single point with band energies (9 atoms, 686 k-points, bands at 68 k-points, spin-polarised): 18 s on 16 vCPUs (Intel Xeon).", "r²SCAN single point with band energies (9 atoms, 686 k-points, bands at 29 k-points, spin-polarised): 37 s on 4 vCPUs (Intel Xeon).", "Together these used 62 vCPU-minutes."]}}